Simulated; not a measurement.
{"series": "β-Hydride elimination from OiPr in Al(OiPr)Z2, in the gas", "what_changes": "the ligand Z, which stays", "about": "These values are gathered from the members' own records, and the series may have further members that aren't given here. A pair of members is compared in the methods that have both. The methods disagree on it if two put it in opposite orders, each by more than any stated margin, and it's otherwise too close to tell if one is within that margin. Signs are counted likewise. A percentage is null where the mean size is within the margin. Agreement between methods doesn't show that they're right.", "quantities": [{"quantity": "the reaction's enthalpy at 298 K, in kJ/mol", "methods_and_checks": ["Single points, in Gaussian bases, on PBE0-D3(BJ) structures, with shared vibrational and spin–orbit terms. CCSD(T) is in a triple-zeta basis, with MP2's correction to quadruple zeta. A member may never have been made. The check that follows covers only the members that are marked as within it. On 16 measured enthalpies of reductive elimination (of H2, CH4, SiH4 or a halogen, mostly from groups 13 and 14), ωB97M-V is off by a mean of 11 kJ/mol (3.7%), and passes the marks that were set beforehand."], "members": [{"member": "AlH2(OiPr) (Z = H)", "ωB97M-V": 185.8, "PBE0-D3(BJ)": 187.1, "r²SCAN-D4": 188.0, "ωB97M(2)": 185.7, "CCSD(T)": 190.1}, {"member": "AlMe2(OiPr) (Z = Me)", "ωB97M-V": 188.9, "PBE0-D3(BJ)": 189.8, "r²SCAN-D4": 190.6, "ωB97M(2)": 188.6, "CCSD(T)": 193.6}, {"member": "AlCl2(OiPr) (Z = Cl)", "ωB97M-V": 175.8, "PBE0-D3(BJ)": 177.7, "r²SCAN-D4": 178.3, "ωB97M(2)": 175.2, "CCSD(T)": 180.9}, {"member": "Al(OiPr)3 (Z = OiPr, isopropoxo)", "ωB97M-V": 176.1, "PBE0-D3(BJ)": 177.8, "r²SCAN-D4": 179.0, "ωB97M(2)": 173.3, "CCSD(T)": 179.7}], "agreement": {"margin": 4.0, "all methods": {"on_each_member's_sign": {"agree": 4, "disagree": 0}, "on_each_pair's_order": {"agree": 4, "disagree": 0, "too_close_to_tell": 2}}, "PBE0-D3(BJ) against ωB97M-V": {"on_each_member's_sign": {"agree": 4, "disagree": 0}, "on_each_pair's_order": {"agree": 4, "disagree": 0, "too_close_to_tell": 2}, "mean_difference": 1.45, "mean_absolute_difference_as_percent_of_the_mean_size": 0.8, "mean_absolute_difference_in_changes_between_members_as_percent_of_their_mean_size": 6.9}, "r²SCAN-D4 against ωB97M-V": {"on_each_member's_sign": {"agree": 4, "disagree": 0}, "on_each_pair's_order": {"agree": 4, "disagree": 0, "too_close_to_tell": 2}, "mean_difference": 2.32, "mean_absolute_difference_as_percent_of_the_mean_size": 1.3, "mean_absolute_difference_in_changes_between_members_as_percent_of_their_mean_size": 8.0}, "ωB97M(2) against ωB97M-V": {"on_each_member's_sign": {"agree": 4, "disagree": 0}, "on_each_pair's_order": {"agree": 4, "disagree": 0, "too_close_to_tell": 2}, "mean_difference": -0.95, "mean_absolute_difference_as_percent_of_the_mean_size": 0.5, "mean_absolute_difference_in_changes_between_members_as_percent_of_their_mean_size": 17.1}, "CCSD(T) against ωB97M-V": {"on_each_member's_sign": {"agree": 4, "disagree": 0}, "on_each_pair's_order": {"agree": 4, "disagree": 0, "too_close_to_tell": 2}, "mean_difference": 4.42, "mean_absolute_difference_as_percent_of_the_mean_size": 2.4, "mean_absolute_difference_in_changes_between_members_as_percent_of_their_mean_size": 10.0}}}, {"quantity": "the saddle point's enthalpy over the separate reactants at 298 K, in kJ/mol", "methods_and_checks": ["Single points, in Gaussian bases, on PBE0-D3(BJ) structures, with shared vibrational and spin–orbit terms. CCSD(T) is in a triple-zeta basis, with MP2's correction to quadruple zeta. A member may never have been made. The check that follows covers only the members that are marked as within it. A check on 9 measured activation energies (of β-hydride elimination from alkyls of B, Al and Ga, and of the decay of SiH4, Si2H6 and GeH4) missed its marks, as only 5 gave a saddle in PBE0. With ωB97M-V added for such saddles, 9 of the same cases give one, and ωB97M-V is off by a mean of 10 kJ/mol (6.3%), and most on Si2H6, whose saddle lies under its products. Its changes between like molecules are 83% off, and too few are clear for a verdict."], "members": [{"member": "AlH2(OiPr) (Z = H)", "note": "In enthalpy the saddle lies below the separate products, so parting those takes more than this barrier.", "ωB97M-V": 126.3, "PBE0-D3(BJ)": 121.3, "r²SCAN-D4": 112.1, "ωB97M(2)": 131.6, "CCSD(T)": 136.3}, {"member": "AlMe2(OiPr) (Z = Me)", "note": "In enthalpy the saddle lies below the separate products, so parting those takes more than this barrier.", "ωB97M-V": 133.3, "PBE0-D3(BJ)": 130.2, "r²SCAN-D4": 121.5, "ωB97M(2)": 137.6, "CCSD(T)": 142.1}, {"member": "AlCl2(OiPr) (Z = Cl)", "note": "In enthalpy the saddle lies below the separate products, so parting those takes more than this barrier.", "ωB97M-V": 117.5, "PBE0-D3(BJ)": 112.1, "r²SCAN-D4": 103.4, "ωB97M(2)": 121.8, "CCSD(T)": 127.5}, {"member": "Al(OiPr)3 (Z = OiPr, isopropoxo)", "note": "In enthalpy the saddle lies below the separate products, so parting those takes more than this barrier.", "ωB97M-V": 143.6, "PBE0-D3(BJ)": 139.2, "r²SCAN-D4": 129.9, "ωB97M(2)": 147.6, "CCSD(T)": 152.3}], "agreement": {"margin": 4.0, "all methods": {"on_each_member's_sign": {"agree": 4, "disagree": 0}, "on_each_pair's_order": {"agree": 6, "disagree": 0}}, "PBE0-D3(BJ) against ωB97M-V": {"on_each_member's_sign": {"agree": 4, "disagree": 0}, "on_each_pair's_order": {"agree": 6, "disagree": 0}, "mean_difference": -4.48, "mean_absolute_difference_as_percent_of_the_mean_size": 3.4, "mean_absolute_difference_in_changes_between_members_as_percent_of_their_mean_size": 8.8}, "r²SCAN-D4 against ωB97M-V": {"on_each_member's_sign": {"agree": 4, "disagree": 0}, "on_each_pair's_order": {"agree": 6, "disagree": 0}, "mean_difference": -13.4, "mean_absolute_difference_as_percent_of_the_mean_size": 10.3, "mean_absolute_difference_in_changes_between_members_as_percent_of_their_mean_size": 8.9}, "ωB97M(2) against ωB97M-V": {"on_each_member's_sign": {"agree": 4, "disagree": 0}, "on_each_pair's_order": {"agree": 6, "disagree": 0}, "mean_difference": 4.47, "mean_absolute_difference_as_percent_of_the_mean_size": 3.4, "mean_absolute_difference_in_changes_between_members_as_percent_of_their_mean_size": 4.6}, "CCSD(T) against ωB97M-V": {"on_each_member's_sign": {"agree": 4, "disagree": 0}, "on_each_pair's_order": {"agree": 6, "disagree": 0}, "mean_difference": 9.38, "mean_absolute_difference_as_percent_of_the_mean_size": 7.2, "mean_absolute_difference_in_changes_between_members_as_percent_of_their_mean_size": 6.0}}}]}